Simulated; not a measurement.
{"property": "core-level binding energies and their shifts (XPS)", "surface": "α-quartz SiO₂(0001) with 9.7 geminal silanols per nm²", "species": "InMe3 (trimethylindium), adsorbed whole. Its In is bonded to 1 O of the surface.", "structure_from": "r²SCAN+rVV10 in our DFT code relaxed it, after a search with a learned potential. It's the lowest structure found in which the adsorbate stays whole, and its reactions, which may lead lower, weren't searched for. In that functional it lies at -0.79 eV from the clean slab and the free adsorbate.", "series": ["Core levels after adsorption of the compounds MMe3 on α-quartz SiO₂(0001) with 9.7 geminal silanols per nm², changing the central atom M", "Core levels after adsorption of InMe3 on hydroxylated SiO₂, changing its form and face", "Core levels after adsorption of InMe3 on α-quartz SiO₂(0001), changing how the surface is ended"], "slab": "The slab was cut from the bulk crystal, with five planes of Si. Its lowest layers are held at the bulk's places, and their cut bonds are capped with OH. Its top was annealed with the learned potential PET-MAD-S 1.6, and r²SCAN+rVV10 then chose among several forms. Here its cell has 35 Si, 84 O, 37 H, In and 3 C in all, on 1.44 nm², which makes 0.70 of the added species per nm².", "definition": "A binding energy is the energy that takes one electron out of that atom's core shell, with the other electrons relaxed and the nuclei held, as in the main line of an X-ray photoelectron spectrum (XPS). It counts from the clean face's vacuum level, with the substrate's own lines held where they are on the clean face, as spectra are aligned in practice. A measured spectrum counts from the sample's Fermi level, and so lies several eV lower, so it's the distances between the lines here, the substrate's included, that compare with one. A shift is this line less the other, so that a positive one is a higher binding energy. Its initial-state part is the change in the depth of the shell's Kohn–Sham level without a hole, and its final-state part is the rest, which is negative where the hole is better screened. Satellites, multiplets and vibrations are left out.", "method": "Plane-wave PAW DFT in VASP 6.6.1, in r²SCAN, HSE06 and PBEsol, all on that one structure, with a cutoff of 450 eV, real-space projectors, Gaussian smearing of 0.05 eV, the Γ point, and the Coulomb kernel cut off across the vacuum. The PAW files are Si_GW, O, H, In_d and C. Each energy is the difference of two self-consistent total energies, with and without the hole (ΔSCF). The hole is spherical and has no spin, and the rest of the core is frozen. The runs have no spin. The electron leaves the slab. Our own classical correction turns the thin slab, with a hole in every cell, into a thick solid with one hole. It treats the hole as a charge in a layered dielectric (after Komsa and Pasquarello, Phys. Rev. Lett. 110, 095505, 2013), whose permittivity is the slab's own answer to a field in r²SCAN. With a hole the bands' fillings are held, with few or no empty bands, so VASP's warnings of too few bands and of their order are expected. The energy is minimised until a step gains under 3 meV, or for at most 16 steps (twice, if those still gain over 30), in PBEsol from the ground state's orbitals, and then in each other functional from the last one's. That aims at the state which grows out of the ground state, though where the hole pulls an empty level down, electrons can drift into it. Charges are Bader's, from critic2, and count the hole's own. They're only a rough guide to a shift, since a hole makes its atom's basin swell, and the border between two atoms of one element moves easily. So a species' gain of Bader electrons overstates what the hole draws from the slab, most of all where its atom is bonded to the surface. A bond here is a distance within about 0.4 Å of the sum of two covalent radii.", "scale": "The calculation gives only differences, so each functional is made to match one measured line of each element, which no shift depends on: In 3d5/2 at 443.9 eV from the Fermi level in indium (as given by the X-Ray Data Booklet), with HSE06 made to match r²SCAN on InMe3 gas instead; C 1s at 290.84 eV in CH4 gas (as given by Wang and Chong, 2025); O 1s at 539.9 eV in H2O gas (as given by Ozaki et al., 2016); Si 2p3/2 at 107.1 eV in SiH4 gas (our estimate from the 107.3 eV that Ozaki et al., 2016 give for Si 2p, which we take for the doublet's centre). ", "known_errors": "Our lab check was on OH, water and small molecules on oxides, half of them on TiO₂. r²SCAN missed 14 measured shifts between two lines of one element in one sample by 0.30 eV on average, or 11% of their mean size (HSE06 by 0.31 eV and PBEsol by 0.29 eV), and by 1.1 at most, and had the right sign in 14 of the 14 of 0.2 eV or more. It missed 4 distances between lines of unlike elements by 0.34 eV on average, or 0.16% (HSE06 by 0.26 eV and PBEsol by 0.53 eV), and by 0.5 at most. That met our own marks. It had no case like this one, with such a species on this sort of substrate, so these values' errors may be larger. The scale of In is set in a metallic crystal, and carries over to other materials less well. On such scales r²SCAN's binding energies of gases were off from measurements by -0.1 to +0.1 eV for Sn, -1.2 to -0.3 eV for Ti, -1.1 to -0.3 eV for Cr, +0.3 to +0.4 eV for Fe and +0.2 to +0.9 eV for Co (at most 0.3%), and no other element was tested. A distance between such a line and another element's has that error too, and shifts between like compounds should be surer. On the molecules by which we chose the PAW files, r²SCAN's shifts differed on average from those of all-electron PySCF, whose whole core relaxes, by 0.04 eV for In (2%; 3 molecules; 0.08 eV in the final-state part alone), 0.05 eV for C (1%; 10 molecules; 0.03 eV in the final-state part alone), 0.03 eV for O (2%; 8 molecules; 0.05 eV in the final-state part alone) and 0.18 eV for Si (7%; 6 molecules; 0.11 eV in the final-state part alone). In tests on a few insulators and semiconductors, a line moved by 0.03 eV on average and 0.16 at most with the holes twice as far apart, at the same coverage (21 holes, in PBEsol); by 0.03 eV on average and 0.10 at most with a thicker slab (9 holes, in PBEsol); by 0.01 eV on average and 0.08 at most with a finer k-mesh (15 holes, in PBEsol); by 0.03 eV on average and 0.13 at most with a cutoff of 600 eV and exact projectors (9 holes, in r²SCAN). Between our thin slabs of one compound, the distance of the substrate's own lines from each other varies by up to about 0.4 eV (0.7 in SrTiO₃). No shift of a surface species from a free molecule was checked against measurements, and such a one also has the error of the face's vacuum level. The lines are for this coverage, and include the field of the species in the other cells. In three PBEsol tests outside metals, a quarter of the coverage moved a line by 0.14 to 0.37 eV, or 14 to 27% of the species' change to the vacuum level. A line also depends on its structure: bonds 0.02 Å shorter moved one molecule's Hf 4f by 0.22 eV.", "substrate": {"about": "Its own lines are of a hole on one atom near the clean slab's middle, which is only 5 Å under its outermost atoms, moved by their initial-state shifts to the mean of that element's atoms there.", "binding_energy_eV": {"Si 2p3/2": {"r²SCAN": 108.69, "HSE06": 108.74, "PBEsol": 108.44}, "O 1s": {"r²SCAN": 538.0, "HSE06": 537.98, "PBEsol": 537.98}}, "electronic_permittivity_in_the_slab's_middle_in_r²SCAN": 2.5, "change_of_the_vacuum_level_from_the_clean_face's_in_r²SCAN_eV": 0.01}, "lines": [{"line": "In 3d5/2", "atom": "In1", "which_is": "In in InMe3, bonded to 3 C, and to O of the surface", "atoms_like_it_with_itself": 1, "bond_lengths_ang": {"C": [2.16, 2.18, 2.21], "surface O": [2.42]}, "height_over_the_clean_face's_outermost_heavy_atom_ang": 2.1, "binding_energy_eV": {"r²SCAN": 449.48, "HSE06": 449.47, "PBEsol": 449.44}, "shifts": [{"from": "free InMe3's In bonded to 3 C", "eV": {"r²SCAN": -1.02, "HSE06": -1.02, "PBEsol": -1.07}, "initial-state_part_in_r²SCAN_eV": -0.22, "final-state_part_in_r²SCAN_eV": -0.8}], "in_r²SCAN": {"bader_charge_without_and_with_the_hole_e": [1.26, 1.63], "species'_gain_of_bader_electrons_with_the_hole": 0.1, "correction_for_the_hole's_images_already_included_eV": 2.63}}, {"line": "C 1s", "atom": "C2", "which_is": "C in InMe3, bonded to 3 H and In", "atoms_like_it_with_itself": 3, "bond_lengths_ang": {"H": [1.09, 1.09, 1.09], "In": [2.18]}, "height_over_the_clean_face's_outermost_heavy_atom_ang": 2.0, "binding_energy_eV": {"r²SCAN": 288.62, "HSE06": 288.65, "PBEsol": 288.7}, "shifts": [{"from": "free InMe3's C bonded to 3 H and In", "eV": {"r²SCAN": -0.73, "HSE06": -0.74, "PBEsol": -0.78}, "initial-state_part_in_r²SCAN_eV": 0.03, "final-state_part_in_r²SCAN_eV": -0.76}], "in_r²SCAN": {"bader_charge_without_and_with_the_hole_e": [-0.39, -1.2], "species'_gain_of_bader_electrons_with_the_hole": 0.06, "range_of_the_like_atoms'_initial-state_shifts_from_this_one_eV": [-0.11, 0.15], "correction_for_the_hole's_images_already_included_eV": 2.62}}, {"line": "O 1s", "atom": "O3", "which_is": "surface O bonded to H and Si, and to In of the species", "atoms_like_it_with_itself": 1, "bond_lengths_ang": {"H": [0.99], "Si": [1.63], "species In": [2.42]}, "hydrogen_bonds": ["donated to O, 1.69 Å from the H"], "height_over_the_clean_face's_outermost_heavy_atom_ang": -0.2, "binding_energy_eV": {"r²SCAN": 538.25, "HSE06": 538.23, "PBEsol": 538.16}, "shifts": [{"from": "the substrate's own line", "eV": {"r²SCAN": 0.24, "HSE06": 0.25, "PBEsol": 0.18}, "initial-state_part_in_r²SCAN_eV": 0.2, "final-state_part_in_r²SCAN_eV": 0.04}], "in_r²SCAN": {"bader_charge_without_and_with_the_hole_e": [-1.52, -0.91], "correction_for_the_hole's_images_already_included_eV": 2.41}}], "agreement_of_the_functionals": {"shifts_whose_sign_they_agree_on": 3, "shifts_whose_sign_they_disagree_on": 0, "their_mean_span": "0.05 eV, or 8% of the shifts' mean size"}, "clean_face's_top_atoms'_binding_energies_in_r²SCAN_eV": ["O bonded to H and Si, 0.3 Å deep: 538.32", "O bonded to 2 Si, 1.5 Å deep: 538.17", "O bonded to 2 Si, 2.3 Å deep: 538.12"], "structure": {"about": "In Å, with z along the outward normal. The atoms with lines are numbered, and the rest of the species and the slab's nearest atoms follow.", "cell_ang": [[12.878, 0.0, 0.0], [-6.439, 11.153, 0.0], [0.0, 0.0, 24.0]], "atoms": ["In1 0.00 0.00 0.00", "C2 0.70 2.06 -0.13", "O3 -0.58 -0.18 -2.35", "H -0.02 2.75 0.31", "H 0.84 2.34 -1.18", "H 1.66 2.20 0.38", "C 1.52 -1.60 -0.14", "H 2.52 -1.34 0.22", "H 1.60 -1.98 -1.16", "H 1.16 -2.42 0.48", "C -1.98 -0.55 0.67", "H -2.06 -0.50 1.76", "H -2.72 0.13 0.25", "H -2.22 -1.57 0.36", "H -0.91 -1.11 -2.42", "Si -1.10 1.12 -3.18", "H 2.38 0.03 -1.36", "H 3.10 2.18 -2.17", "O 0.22 1.92 -3.65", "O 1.15 -2.79 -3.63", "O -1.07 -2.78 -2.21", "O -1.99 2.09 -2.21", "O -1.96 0.76 -4.49", "H 3.99 -2.66 -2.26", "H 0.84 4.97 -2.08", "O 2.96 0.44 -2.02", "H 2.66 -4.56 -2.12", "H -2.02 -3.02 -2.21", "H -2.95 1.88 -2.17", "O 3.48 3.05 -2.42", "H -1.59 3.77 -2.25", "O 4.41 -1.80 -2.46", "Si -0.10 -3.70 -3.17", "O 1.79 5.19 -2.12", "Si 3.69 -0.51 -3.12", "O -3.42 -1.19 -3.65", "O 3.62 -4.37 -2.14", "O -1.17 4.63 -2.44"]}, "run_times": ["the ground state of a slab in VASP, in PBEsol and then r²SCAN and then HSE06, with its answer to a field (160 atoms): 1,785 s on 16 vCPUs (AMD EPYC).", "a core hole of a slab in VASP, in PBEsol and then r²SCAN and then HSE06, 3 runs (160 atoms): 919 to 1,271 s each on 16 vCPUs (AMD EPYC)."]}